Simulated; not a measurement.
{"formula": "Li2O", "space_group": "Fm-3m", "property": "elastic stiffness", "method": {"name": "r²SCAN, from the stresses under strains of about 1% with the atoms relaxed, at 0 K", "program": "dft", "known_error": "In our tests of r²SCAN on semiconductors and insulators without moments, the bulk modulus was typically 6% from the measured one (167 crystals), and the shear modulus 4%, mostly too high (57)."}, "notes": ["The constants are the independent ones, in Voigt's notation.", "The first three moduli are a polycrystal's, as Hill's means of Reuss's and Voigt's bounds, and they give the sound speeds and the Debye temperature. The hydrostatic bulk modulus is a single crystal's, in the limit of zero pressure. The minimum conductivity is Cahill's estimate of what vibrations alone would carry in the same solid fully disordered, at high temperature, and isn't the crystal's.", "An elastically stable crystal can still have unstable vibrations.", "The remaining notes are on the crystal's structure and ground state.", "The gap in r²SCAN is typically 20 to 30% too narrow, by our tests."], "values": {"bulk_modulus_GPa": 87.1, "shear_modulus_GPa": 76.0, "young_modulus_GPa": 177, "poisson_ratio": 0.16, "elastically_stable": true, "elastic_constants_GPa": {"C11": 219, "C12": 21.3, "C44": 63.7}, "density_g_per_cm3": 2.08, "hydrostatic_bulk_modulus_GPa": 87.1, "bulk_modulus_bounds_GPa": [87.1, 87.1], "shear_modulus_bounds_GPa": [74.2, 77.7], "universal_anisotropy_index": 0.23, "bulk_over_shear_modulus": 1.15, "young_moduli_along_x_y_z_GPa": [215, 215, 215], "linear_compressibilities_along_x_y_z_per_TPa": [3.83, 3.83, 3.83], "longitudinal_sound_speed_km_per_s": 9.53, "transverse_sound_speed_km_per_s": 6.05, "mean_sound_speed_km_per_s": 6.65, "debye_temperature_K": 992, "minimum_lattice_thermal_conductivity_W_per_m_K": 3.0}, "measured": ["The measured bulk modulus is 82 GPa, at 300 K, from the elastic constants (quoted by Gupta et al., arXiv:1112.6100, 2011).", "The measured elastic constants are C₁₁ = 202 GPa, C₁₂ = 21.5 GPa and C₄₄ = 59 GPa, at 300 K (quoted by Gupta et al., arXiv:1112.6100, 2011).", "Crystals usually soften as they warm, so a modulus that is measured at room temperature tends to lie below the true one at 0 K.", "Measured: C11 202 GPa (300 K, inelastic neutron scattering).", "Measured: C11 216 GPa.", "Measured: C12 21.5 GPa (300 K, inelastic neutron scattering).", "Measured: C12 25 GPa.", "Measured: C44 59 GPa (300 K, inelastic neutron scattering).", "Measured: C44 67 GPa.", "Measured: Young's modulus 140 GPa (ceramic).", "Measured: bulk modulus 82 GPa (300 K, from elastic constants by inelastic neutron scattering).", "Measured: bulk modulus 75 GPa (antifluorite (alpha), powder XRD under pressure).", "Measured: density 2.02 g/cm³ (cubic, 298 K).", "Measured: density 2.013 g/cm³ (given as specific gravity)."], "structure": {"cell": {"a": 4.573}, "sites": [["Li", "8c", 0.25, 0.25, 0.25], ["O", "4a", 0, 0, 0]], "relaxed_in": "r²SCAN", "starting_structure": "a calculated one from the Open Quantum Materials Database"}, "ground_state": {"method": "r²SCAN", "program": "dft", "energy_above_hull_meV_per_atom": 0, "magnetic_order": "none"}, "notes_on_the_results": {"notes": ["The remaining notes are on the crystal's structure and ground state.", "The crystal's relaxation began in space group Pnnm with 6 atoms in the primitive cell, and ended within 0.03 Å of the higher symmetry of space group Fm-3m."]}, "run_times": {"this_property": ["r²SCAN relaxation in a fixed cell for the elastic constants, 2 runs (3 atoms, 9×9×9 k-mesh): 7 s (2 steps) and 7 s (3 steps) on 4 vCPUs (Intel Xeon)."]}}